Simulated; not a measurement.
{"formula": "CaPd2Ga3", "space_group": "P6/mmm", "property": "electric field gradients and quadrupole couplings", "method": {"name": "r²SCAN", "program": "our DFT code", "known_error": "In our tests on 74 crystals, 83 quadrupole couplings of various elements lay typically 10% from the measured ones, and within 25% four times in five, though small ones can be far off."}, "notes": ["The gradients are for atoms at rest. Vzz is the tensor's principal value of largest size. A coupling is the size of eQVzz/h, for the isotope's tabulated quadrupole moment Q (Stone, IAEA, INDC(NDS)-0833, 2021). A site's number counts its element's sites in the structure's order.", "The gradient at Pd is what is left of large parts that cancel. In our repeats of gradients over 0.3 × 10²¹ V/m² that passed our other checks, our DFT code's and VASP's sizes differed by over a quarter at 3 of 36 sites of Pd and 12 of 55 of Pt."], "caution": "Some of these results are doubtful; see the notes after them.", "values": {"sites": {"Ca1": {"Vzz_1e21_V_per_m2": 4.94, "asymmetry": 0.0, "isotope": "43Ca", "quadrupole_coupling_size_MHz": 4.87, "highest_NQR_line_MHz": 1.04}, "Ca2": {"Vzz_1e21_V_per_m2": -0.46, "asymmetry": 0.0, "isotope": "43Ca", "quadrupole_coupling_size_MHz": 0.451, "highest_NQR_line_MHz": 0.097}, "Pd": {"Vzz_1e21_V_per_m2": 4.56, "asymmetry": 0.69, "isotope": "105Pd", "quadrupole_coupling_size_MHz": 72.8, "highest_NQR_line_MHz": 20.3}, "Ga1": {"Vzz_1e21_V_per_m2": 5.75, "asymmetry": 0.13, "Vzz_axis": "along c", "isotope": "69Ga", "quadrupole_coupling_size_MHz": 23.8, "highest_NQR_line_MHz": 11.9}, "Ga2": {"Vzz_1e21_V_per_m2": 7.28, "asymmetry": 0.81, "Vzz_axis": "at right angles to c", "isotope": "69Ga", "quadrupole_coupling_size_MHz": 30.1, "highest_NQR_line_MHz": 16.6}}}, "structure": {"cell": {"a": 9.341, "c": 4.247}, "sites": [["Ca", "1a", 0, 0, 0], ["Ca", "2d", "1/3", "2/3", 0.5], ["Pd", "6l", 0.1839, 0.3678, 0], ["Ga", "3f", 0.5, 0, 0], ["Ga", "6k", 0.3006, 0, 0.5]], "relaxed_in": "r²SCAN", "starting_structure": "a guess, made by putting other elements into another crystal's structure, and relaxing or resizing it with learned potentials"}, "ground_state": {"method": "r²SCAN", "program": "our DFT code", "energy_above_hull_meV_per_atom": 16, "magnetic_order": "none"}, "notes_on_the_results": {"notes": ["By Löwdin's projections, Ga1's p orbital along the axis of Vzz holds 0.70 electrons, and the two across it 0.83 each on average; Ga2's p orbital along the axis of Vzz holds 0.70 electrons, and the two across it 0.80 each on average. These counts move charge from anions to cations, so they compare only between sites with like neighbours, and to about 0.03 electron. In our tests an imbalance of under 0.2 electron followed the gradient poorly.", "At Ca1, Ca2 and Pd, a coarser mesh of k-points may change the gradient by up to a quarter, or by 0.04 × 10²¹ V/m² where it is small.", "Where the asymmetry is near 1, Vzz's sign and axis say little.", "The remaining notes are on the crystal's structure and ground state.", "Learned potentials relaxed some other structures of this formula and put them higher, and DFT didn't calculate them, so one may still be lower."]}, "run_times": {"this_property": ["Our DFT code, r²SCAN single point with electric field gradients (18 atoms, 735 k-points): 29 s on 16 vCPUs (Intel Xeon).", "Our DFT code, r²SCAN single point with electric field gradients (18 atoms, 324 k-points): 58 s on 4 vCPUs (Intel Xeon).", "Our DFT code, r²SCAN single point (18 atoms, 324 k-points): 76 s on 4 vCPUs (Intel Xeon).", "Together these used 17 vCPU-minutes."]}}